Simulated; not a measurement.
{"formula": "Zr3GeO", "space_group": "Cmcm", "property": "phonon spectrum", "method": {"name": "harmonic phonons by finite displacements in r²SCAN", "program": "The DFT code for the forces and phonopy 4.13 for the interpolation, with our own scripts for the force constants and sums", "known_error": "In our tests on crystals that r²SCAN makes metals without moments, the entropy at 298 K was typically 2% from the measured one and at worst 13% too low (13 crystals), the highest optical frequency at Γ, without any longitudinal shift, typically 4% and at worst 14% (14), and the zone's boundary wasn't tested."}, "notes": ["The force constants are from frozen waves at 14 distinct wavevectors, on a superlattice that is at least 14 Å across.", "The electrons are smeared by 0.15 eV, which weakens any anomaly that comes from the Fermi surface.", "The sums over the modes are given whether or not the crystal survives to each temperature, and leave out anharmonicity, thermal expansion and the electrons' part.", "The k-points can move a metal's low modes far: in our tests a denser mesh raised one by half in one metal, and made a large imaginary one real in another.", "An instability that the Fermi surface causes between the calculated wavevectors could be missed, as could a weak one to a uniform strain.", "The Debye temperature is that of a Debye spectrum with the same mean frequency, and can lie far from the usual one, which rests on the sound waves.", "The dispersion's lines are in the reciprocal axes of the conventional cell, and run from Γ up to the wave that doubles the primitive cell. A point with * is interpolated, which is least sure for the lowest branches, and can make a real mode imaginary.", "Wavevectors q are in the reciprocal axes of the conventional cell. After ≡ comes the shortest equivalent one."], "values": {"has_imaginary_modes": false, "highest_frequency_cm-1": 448, "optical_frequencies_at_gamma_cm-1": [109, 122, 125, 144, 155, 160, 168, 172, 174, 178, 179, 190, 193, 204, 211, 225, 225, 228, 241, 243, 248, 317, 332, 367, 379, 424, 438], "frequencies_at_zone_boundary_cm-1": {"q = (0, 0, 1/2)": [63, 63, 71, 71, 118, 118, 145, 145, 151, 151, 166, 166, 175, 175, 190, 190, 220, 220, 226, 226, 232, 232, 238, 238, 325, 325, 374, 374, 430, 430], "q = (1, 0, 1/2) ≡ (0, 1, 1/2)": [80, 80, 113, 113, 114, 114, 145, 145, 157, 157, 168, 168, 178, 178, 189, 189, 195, 195, 234, 234, 236, 236, 242, 242, 322, 322, 379, 379, 419, 419], "q = (1, 0, 0) ≡ (0, 1, 0)": [87, 91, 93, 99, 111, 125, 143, 148, 155, 158, 163, 164, 168, 169, 191, 197, 201, 221, 230, 233, 234, 235, 242, 248, 320, 322, 374, 387, 411, 428], "q = (1/2, 1/2, 0)": [109, 131, 138, 140, 142, 144, 162, 166, 169, 172, 177, 181, 182, 184, 190, 205, 209, 213, 225, 232, 233, 251, 252, 254, 314, 318, 349, 372, 427, 444], "q = (1/2, 1/2, 1/2)": [122, 122, 135, 135, 143, 143, 166, 166, 178, 178, 178, 178, 182, 182, 195, 195, 215, 215, 232, 232, 240, 240, 253, 253, 316, 316, 363, 363, 439, 439]}, "dispersion_cm-1": {"(ζ, 0, 0)": {"ζ = 0": [0, 0, 0, 109, 122, 125, 144, 155, 160, 168, 172, 174, 178, 179, 190, 193, 204, 211, 225, 225, 228, 241, 243, 248, 317, 332, 367, 379, 424, 438], "ζ = 1/2": [102, 126, 137, 140, 146, 150, 161, 165, 167, 172, 176, 176, 188, 190, 192, 200, 209, 209, 231, 231, 234, 248, 252, 253, 315, 319, 349, 371, 427, 444], "ζ = 1": [87, 91, 93, 99, 111, 125, 143, 148, 155, 158, 163, 164, 168, 169, 191, 197, 201, 221, 230, 233, 234, 235, 242, 248, 320, 322, 374, 387, 411, 428]}, "(0, ζ, 0)": {"ζ = 0": [0, 0, 0, 109, 122, 125, 144, 155, 160, 168, 172, 174, 178, 179, 190, 193, 204, 211, 225, 225, 228, 241, 243, 248, 317, 332, 367, 379, 424, 438], "ζ = 1/2": [48, 58, 75, 115, 118, 130, 137, 147, 149, 159, 161, 163, 184, 184, 190, 201, 204, 212, 225, 228, 234, 236, 243, 247, 318, 327, 372, 384, 418, 435], "ζ = 1": [87, 91, 93, 99, 111, 125, 143, 148, 155, 158, 163, 164, 168, 169, 191, 197, 201, 221, 230, 233, 234, 235, 242, 248, 320, 322, 374, 387, 411, 428]}, "(0, 0, ζ)": {"ζ = 0": [0, 0, 0, 109, 122, 125, 144, 155, 160, 168, 172, 174, 178, 179, 190, 193, 204, 211, 225, 225, 228, 241, 243, 248, 317, 332, 367, 379, 424, 438], "ζ = 1/4*": [30, 37, 62, 97, 98, 139, 145, 150, 157, 160, 164, 173, 175, 182, 183, 192, 213, 215, 225, 227, 229, 237, 239, 245, 320, 330, 369, 378, 425, 435], "ζ = 1/2": [63, 63, 71, 71, 118, 118, 145, 145, 151, 151, 166, 166, 175, 175, 190, 190, 220, 220, 226, 226, 232, 232, 238, 238, 325, 325, 374, 374, 430, 430]}}, "density_of_states": {"bin_width_cm-1": 25, "percent_of_modes": [0, 0, 1, 4, 6, 12, 14, 16, 7, 18, 2, 0, 6, 1, 5, 2, 1, 6]}, "mean_frequency_cm-1": 217, "mean_frequency_by_element_cm-1": {"Zr": 176, "Ge": 193, "O": 364}, "debye_temperature_of_the_mean_frequency_K": 416, "widest_gap_cm-1": 60, "branch_groups": [{"branches": 24, "range_cm-1": [0, 254], "kinetic_energy_percent": {"Zr": 74, "Ge": 25}}, {"branches": 2, "range_cm-1": [314, 332], "kinetic_energy_percent": {"O": 95}}, {"branches": 2, "range_cm-1": [346, 387], "kinetic_energy_percent": {"O": 97}}, {"branches": 2, "range_cm-1": [411, 448], "kinetic_energy_percent": {"O": 93}}], "zero_point_energy_meV_per_atom": 40.3, "vibrational_free_energy_meV_per_atom": {"50 K": 40, "100 K": 38, "200 K": 24, "298 K": 1, "600 K": -113, "1000 K": -323}, "vibrational_entropy_J_per_K_mol_atoms": {"50 K": 1.5, "100 K": 7.2, "200 K": 18.7, "298 K": 27.3, "600 K": 43.8, "1000 K": 56.3}, "isochoric_heat_capacity_J_per_K_mol_atoms": {"50 K": 4.2, "100 K": 12.6, "200 K": 20.1, "298 K": 22.5, "600 K": 24.3, "1000 K": 24.7}, "isochoric_specific_heat_at_298_K_J_per_g_K": 0.311, "mean_on_site_force_constant_N_per_m": {"Zr": 181, "Ge": 173, "O": 129}, "rms_displacement_along_one_axis_at_298_K_Å": {"Zr": 0.063, "Ge": 0.067, "O": 0.074}, "rms_displacement_along_one_axis_at_0_K_Å": {"Zr": 0.034, "Ge": 0.037, "O": 0.056}, "rms_displacement_by_axis_at_298_K_Å": {"Zr": {"a": 0.064, "b": 0.064, "c": 0.06}, "Ge": {"a": 0.063, "b": 0.072, "c": 0.065}, "O": {"a": 0.08, "b": 0.071, "c": 0.072}}}, "structure": {"cell": {"a": 3.544, "b": 11.077, "c": 8.553}, "sites": [["Zr", "4c", 0, 0.0577, 0.25], ["Zr", "8f", 0, 0.3637, 0.0536], ["Ge", "4c", 0, 0.7462, 0.25], ["O", "4a", 0, 0, 0]], "relaxed_in": "r²SCAN", "starting_structure": "a calculated one from the Open Quantum Materials Database"}, "ground_state": {"method": "r²SCAN", "program": "dft", "energy_above_hull_meV_per_atom": 27, "magnetic_order": "none"}, "notes_on_the_results": {"notes": ["The zone's boundary is listed only where a wave doubles the cell. The softest mode there has 75% of its kinetic energy on Zr and 21% on Ge, and moves the atoms mostly along b."]}, "run_times": {"this_property": ["r²SCAN single point, 101 runs: from 28 s (10 atoms, 768 k-points) to 7.7 min (40 atoms, 192 k-points) on 16 vCPUs (Intel Xeon), summing to 5.3 h.", "phonopy, phonon spectrum and thermal properties from given force constants (10 atoms): 1 s on 4 vCPUs (AMD EPYC).", "phonopy, phonon density of states from given force constants (10 atoms): 2 s on 4 vCPUs (AMD EPYC).", "phonopy, phonon dispersion from given force constants (10 atoms): 2 s on 4 vCPUs (AMD EPYC).", "Together these used 85 vCPU-hours."]}}